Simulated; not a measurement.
{"film": "Ru", "face": "Ru(10-11)", "precursor": "Ru(Me-amd)2(CO)2", "co_reactants": ["CH3OH"], "abbreviations": {"HMe-amd": "N,N'-dimethylacetamidine, C4H10N2", "Me-amd": "N,N'-dimethylacetamidinate, C4H9N2"}, "about": "A calculated cycle of thermal atomic layer deposition (ALD), in growth on one face of the film itself, so it says nothing of nucleation on another material. Its values are calculated, and use a measurement only where they say so. The precursor and the process may never have been tried, and volatility wasn't calculated. * marks an adsorbed species, (g) a gas and (s) a solid. Formulas show which atoms are joined, and no multiple bonds.", "caveat": "In rev-vdW-DF2's tests of this slab with Cl, CO and an adatom, a finer k-mesh than the energies' moved an energy of adsorption by up to 0.02 eV (1.0%), a wider cell (where the site was the same) by 0.008 eV (0.4%), and more held layers by 0.09 eV (4.8%), where the percentages are of those energies' mean size.", "series": ["Thermal ALD on Ru(10-11) with CH3OH, in which the metal's precursor changes", "Thermal ALD on Ru(10-11) from Ru(Me-amd)2(CO)2, in which the co-reactant changes", "Thermal ALD from Ru(Me-amd)2(CO)2 and CH3OH, in which the film or its face changes"], "conditions": "Ru(Me-amd)2(CO)2 at 10 Pa for 2 s, then CH3OH at 100 Pa for 10 s, each followed by 5 s in vacuum.", "method": {"slab": "The slab was cut from the crystal at rev-vdW-DF2's lattice (a = 2.711, c = 4.276 Å), and is 6.5 Å thick, with its lowest 50% of atoms held. In rev-vdW-DF2 its surface energy is 10% above that of the lowest face that was tried, (0001).", "dft": "Plane-wave PAW DFT in our DFT code. Each adsorbed fragment and each step was calculated alone on a slab about 11 to 14 Å wide. Learned potentials proposed poses and paths, and rev-vdW-DF2 gave the structures and the adsorbates' harmonic vibrations. r²SCAN+rVV10, optB88-vdW and RPBE are single points on those. optB88-vdW is close kin to rev-vdW-DF2, so their agreement shows little. RPBE has no dispersion, and can leave a molecule unbound on those structures, which acts as a false barrier to its landing, so its kinetics means little for bulky precursors.", "network": "The steps were listed by rule: the loss of each ligand, the scissions of small fragments, chosen transfers of H and of ligands, and the ways to volatile products. A step outside that list may be faster. A metal complex or silane that any of our cycles doses is taken only in the pose in which it lands, even where a step makes it on the face. Some have a form that is lower by 0.2 to about 2 eV, so such a step can be far too slow. A larger ligand breaks down only by the one or two routes that a rough search with the learned potential PET-MAD found easiest, and takes H in one order. That choice matters: for one Ru precursor, adding other cycles' carbon fragments cut the growth 7 to 600 times, and the precursor's own deposition thousands of times.", "rates": "Harmonic transition-state theory, on the adsorbates' own modes less a saddle's lowest, with those under 50 cm⁻¹ raised to that, and ideal gases with their full entropy. There's no tunnelling, and equivalent paths count once. Diffusion and a molecule's landing in its adsorbed state are assumed to have no barrier. An atom joins or leaves a solid, with no barrier, as a bare adatom. On a flat face a lone one usually lies well above the solid, so the last ligand may leave more easily at a real step or island. A metal atom can also do so with one of the face's O, as at a kink, and in a further run with one halogen. Either can give etching, which may or may not be real. Where DFT's layers of a compound film's own elements, or of Al or Zn, gather into islands, atoms also pass straight between those and the solids, which can speed etching as well as growth, though a step's values are a lone adatom's. Other atoms first have to leave theirs.", "simulation": "Our own mean-field rate equations, with 15 sites a nm² and nothing fitted to measurements, ran from the clean face for up to 100 cycles. Residues can go on building up for thousands, so even a growth that isn't marked as still changing may later fall, or stop. By-products never return, one with a metal, Si or B but no C or H leaves no faster than its vapour pressure in that functional allows (where it isn't also a reactant, and the calculated solids and 100 Pa of O2 can make it up; RPBE's is often many powers of ten above the others', and can give false etching), and the face keeps its structure. In a cycle, residues stay on top and block the face, and a solid that their chemical potentials favour is only noted. The precursor was also run by itself, on the steps that all its cycles on this face share, and once more with its metal's carbides, nitrides, oxides and phosphides free to grow and one atomic layer of the film within reach. Any carbon of its own can also become graphite, with no barrier, in a third such run, and in no other. In those three its own O, and its N except on a nitride, are crowded as its other fragments are. No other solid has a surface of its own, so the model can miss the growth of an oxide that ends a real window. The cycles ended sooner only where they repeated exactly, or were very slow to integrate. Any others are marked as still changing if their deposit varied by over 5% plus 0.005 atoms a nm² in the last 30, unless they swing. A swing's mean can depend on the time steps. Bare foreign adatoms that are under 1e-20 a site name no solid, unless the face also holds islands of them, or bare carbon chains.", "crowding": "A fragment's binding weakens as in DFT's layers of it, or of one with the same two or more atoms other than H, and steeply beyond the densest, which a small cell can make too sharp for a large ligand. Any other, and NH3, is raised by the layer's spreading pressure times its van der Waals footprint, and if it's volatile by at most its binding. Any attraction in DFT's layers is left out, unless single atoms gather into islands. A gas with a calculated vapour pressure counts as volatile above 1e-4 Pa, a sharp switch that can itself start or stop the growth. Only this cycle's own layers lend their curves, so another cycle on this face may crowd the same fragment differently. A molecule that may lie on top of the layer takes almost no room, so one that evaporates slowly can pile up past a layer. A metal complex's saddle is raised as its reactants are, and any other by the mean of its two sides. There are no hydrogen bonds between unlike species, so NH3 and H2O are hindered too much. In 5678 of our rev-vdW-DF2 calculations of a fragment or a saddle in a layer of another, made after this rule was chosen, the mean rise was 0.52 eV, and 0.80 eV by this rule, whose mean error was 0.50 eV (77% of the rises' mean size). 40% of those layers were of O, CO, Cl or F, and 75% on pure metals. A full layer can jam, since a step's products need their whole size in it, which can give a false lack of growth. Growth can be very sensitive to those sizes: making one residue 7% smaller cut one cycle's a hundredfold, and giving fragments that differ only in H their own sizes, in place of one, moved some onsets by over 200 K, in several functionals alike. The model also assumes that H crowds only H, that bare metal atoms crowd only each other, that a co-reactant's own O, N, halogen, Si, B, Al or Zn species crowd only each other (but for O beside a halide or oxide precursor), and that all the rest crowd each other. In DFT's layers those groups do crowd each other. The assumption stands in for a real layer's defects and for reactions on top of it, so the groups' amounts can add up to more than a real face holds. One further run has a single group. Where a layer was calculated in two cells, and its lone fragment binds more strongly in the wider one than in the narrower, that gain is left out, as is any smaller repulsion."}, "checks_against_measurements": ["This model missed our pass mark against published processes (70% of each outcome right, and temperatures within 50 K, better than guessing their median and 75% in order). So did an earlier version, whose cases guided its changes. It ran at its own doses, on flat faces, and is fitted to no case, but wasn't built blind to any. Growth counted, self-limited or not, at any temperature that the paper tried, unless one foreign solid stayed favoured. The figures are rev-vdW-DF2's. Its new cases are too few for a pass. Of 6 processes that grew the metal, it grew it in 3, but all of those are just old cases with one more dose. In 6 that grew an oxide or a nitride, it grew no metal, but nothing else either. For 7 precursors, its temperatures of decomposition were a mean 219 K from the published ones (42% of the absolute temperature; +162 K with its sign), or 120 K (23%; +40 K) if their carbon can become graphite, against 85 K for guessing their median. Many of the published ones are only upper bounds, and one is disputed. On the old cases, which are no test of the changes, it grew the metal in 19 of the 24 that did (RPBE in 4, and rev-vdW-DF2 in 2 if every adsorbate crowds every other), and wrongly in 3 of the 11 that didn't. It was off by 78 K (16%; +58 K) in 18 lowest reported temperatures of growth, against 47 K for guessing, and by 267 K (50%; +255 K) in 8 of decomposition, or 126 K (24%; +37 K) with graphite, against 86 K. Temperatures outside 50 to 650 °C count as those ends, and without graphite 9 of the 15 precursors didn't decompose below 650 °C. Most of the processes that grew the metal burn the ligands of Ru, Rh or Ir, and none confirms the model's growth from a chloride, or of a silicide or an aluminide.", "The model also missed our pass mark on published processes for Co, Cu, Ni, Pt, W and four nitrides, with no silicide or aluminide among them. They were listed beforehand, but the model was then changed after runs on closely related cycles, and a few weren't calculated. In rev-vdW-DF2 it grew the metal in 13 of 15 that did (7 if every adsorbate crowds every other, and 4 in RPBE), though two of those were only a Cu precursor's own decomposition. The count stayed at 13 until more of nitrogen's steps were added, which made it 14, but that came after these results had been seen, so the gain is no test. It grew the metal in just 2 of 12 more that had been set aside as poorer tests. It grew a conducting nitride in 2 of 10 that did, and only from 450 °C. Of 28 that gave an oxide, another nitride or nothing, it wrongly grew the conductor in 11 (4 with that crowding), and nothing in 14. With O₂ or O₃ as the only co-reactant, all 12 processes of Co, Cu, Ni and W really gave oxides, but it gave the metal in 7. It was off by a mean 122 K (23% of the absolute temperature; +89 K with its sign) in 11 lowest reported temperatures of growth, most of all on the nitrides, against 79 K for guessing their median. In 11 temperatures of decomposition, many only bounds and none on Cu or Ni, it was off by 264 K (51%; +264 K), or 135 K (26%; +84 K) with graphite, against 66 K. Those figures count as 650 °C the 2 that didn't grow below that, and the 7 that didn't decompose (1 with graphite).", "Against the tabulated enthalpies of 26 whole reactions of 12 precursors (halides, carbonyls and RuO₄), for each molecule of precursor, the mean absolute error was 1.57 eV (47% of the mean size) in rev-vdW-DF2, 1.59 (47%) in r²SCAN+rVV10, 1.94 (57%) in optB88-vdW and 1.76 (52%) in RPBE. Every one was too far uphill in every method, so the methods' spread doesn't show this error. VASP repeated three of them in all but RPBE, and was a further 0.05 to 0.36 eV uphill (2% to 13% of the error). In rev-vdW-DF2, 93 differences between them of over 0.3 eV (5.1 on average) were 15% off, and 95% had the right sign. So rev-vdW-DF2 missed our pass mark (0.5 eV and 15%). For 3 that burn two precursors' ligands, the mean absolute error was 5.53 eV (8.9% of the mean size) in rev-vdW-DF2, 4.46 (7.1%) in r²SCAN+rVV10, 5.67 (9.1%) in optB88-vdW and 4.88 (7.8%) in RPBE. So rev-vdW-DF2 missed our pass mark (the same).", "Against 15 barriers of small molecules on Ru, Rh, Ir and NiAl, derived from measurements (three are those of functionals that match molecular beams, one of them RPBE), the mean absolute error was 0.41 eV (46% of the mean size) in rev-vdW-DF2, 0.50 (55%) in r²SCAN+rVV10, 0.35 (39%) in optB88-vdW and 0.16 (18%) in RPBE. On average rev-vdW-DF2 put the 7 from the gas 0.56 eV (77%) too low, the 5 splittings on the surface 0.29 eV (31%) too low and the 3 recombinations 0.28 eV (22%) too high. In rev-vdW-DF2, 29 differences between them of over 0.2 eV (0.87 on average) were 58% off, and 86% had the right sign. So rev-vdW-DF2 missed our pass mark (0.2 eV and 25%, with differences under 50% off and 85% right in sign). RPBE met it. Trends between faces are barely tested. No measured case had a halogen, a precursor or a large ligand, or was on Mo or a silicide.", "Against 9 binding energies of H, O and small molecules on Ru, Rh and Ir, derived from measurements, the mean absolute error was 0.33 eV (29% of the mean size) in rev-vdW-DF2, 0.49 (43%) in r²SCAN+rVV10, 0.33 (29%) in optB88-vdW and 0.29 (25%) in RPBE. In rev-vdW-DF2, all of them were too strong. RPBE's error is mostly that of NH₃ and two alkanes, which it binds too weakly or not at all. In rev-vdW-DF2, 7 differences between them of over 0.2 eV (0.61 on average) were 25% off, and 100% had the right sign. So rev-vdW-DF2 missed our pass mark (0.2 eV and 25%, with differences under 50% off and 85% right in sign). Trends between faces are barely tested. No measured case had a halogen, a precursor or a large ligand, or was on Mo or a compound."], "this_network": {"fragments": 85, "steps": {"with a saddle": 136, "with no saddle on their lowest proposed path": 3, "with an estimated top": 1}, "layers": 17}, "how_steps_are_given": "Each functional's list is the reaction energy and the barrier (electronic, in eV), and log10 of the rate constant per second at 200, 300 and 400 °C. All are for the bare face, and count from reactants that lie apart, so crowding changes them. A rate is the constant times each reactant's coverage, and a landing's is for one site at its dose's pressure. The bonds and the prefactor are rev-vdW-DF2's, and the prefactor goes with the electronic barrier at 300 °C. The lists of fastest steps rank only scissions, chosen transfers and desorption, and not additions or most other reverse steps, which may be faster.", "cycle": {"simulation": "rev-vdW-DF2's at 400 °C", "outcome": "no growth of Ru, with solid C favoured", "route": "A closed route for one unit of film, which doesn't run at any useful rate. It's pieced together from the commonest steps in any of that simulation's cycles, with a preference for taking up a co-reactant and for ordinary by-products.", "net": {"reaction": "Ru(Me-amd)2(CO)2(g) + 1/2 CH3OH(g) → Ru(s) + 4 HCN(g) + 5/2 CO(g) + 4 CH4(g)", "electronic energy, and free energy at 200, 300 and 400 °C with each gas at 1 bar, in eV": {"rev-vdW-DF2": [5.99, -1.07, -2.36, -3.65], "r²SCAN+rVV10": [6.46, -0.6, -1.9, -3.18], "optB88-vdW": [5.71, -1.34, -2.64, -3.93], "RPBE": [3.71, -3.35, -4.64, -5.93]}, "agreement": "The functionals agree on the sign at 300 °C, where they differ by up to 2.74 eV, or 95% of its mean size.", "by_other_methods": {"about": "Enthalpy at 298 K, partly from measurement. The gases and the solid's free atoms are in each method, in Gaussians, with rev-vdW-DF2's vibrations. The atoms condense by their elements' measured enthalpies of sublimation (CRC Handbook, 2000), and a compound forms from its elements in rev-vdW-DF2. It has no spin–orbit coupling, whose lowering of a heavy atom would put deposition further downhill. No rate or simulation uses it. Against the tabulated enthalpies of 12 reductions of gaseous halides and oxides by H₂, the mean absolute error was 0.46 eV (20% of the mean size) in ωB97M-V, 0.55 (23%) in ωB97M(2) and 0.35 (15%) in CCSD(T). So ωB97M-V missed our pass mark (0.5 eV and 15%). On the 26 reactions by which the slabs' methods were checked, the mean absolute error was 0.72 eV (21% of the mean size) in ωB97M-V, 0.85 (25%) in ωB97M(2) and 0.32 (9.4%) in CCSD(T). On the 3 that burn ligands, the mean absolute error was 1.68 eV (2.7% of the mean size) in ωB97M-V, 1.68 (2.7%) in ωB97M(2) and 0.32 (2.1%) in CCSD(T) (on the 1 that gave a value). No scored case had Rh or Ir.", "enthalpy_at_25_°C_eV": {"CCSD(T)": 3.19, "ωB97M-V": 3.22, "ωB97M(2)": 3.66}}}, "doses": [{"dose": "Ru(Me-amd)2(CO)2", "sum": "Ru(Me-amd)2(CO)2(g) + 2 CHC* → Ru(s) + 4 HCN(g) + 2 CO(g) + 4 CH4(g) + 2 C2*", "steps": [{"step": "Ru(Me-amd)2(CO)2(g) → Ru(Me-amd)2(CO)2*", "rev-vdW-DF2": [-5.37, 0.0, 3.6, 3.6, 3.6], "r²SCAN+rVV10": [-6.16, 0.0, 3.6, 3.6, 3.6], "optB88-vdW": [-5.21, 0.0, 3.6, 3.6, 3.6], "RPBE": [-1.3, 0.0, 3.6, 3.5, 1.8]}, {"step": "Ru(Me-amd)2(CO)2* → Ru(Me-amd)2(CO)* + CO*", "note": "Its lowest proposed path had no saddle. Any further barrier is the height of a pose on that path over the lowest one.", "rev-vdW-DF2": [-0.94, 0.0, 13.0, 13.1, 13.1], "r²SCAN+rVV10": [-0.96, 0.0, 13.0, 13.1, 13.1], "optB88-vdW": [-0.87, 0.0, 13.0, 13.1, 13.1], "RPBE": [-1.05, 0.0, 13.0, 13.1, 13.1], "log10_prefactor": 13.1}, {"step": "Ru(Me-amd)2(CO)* → Ru(Me-amd)2* + CO*", "rev-vdW-DF2": [-0.59, 0.25, 10.6, 11.1, 11.4], "r²SCAN+rVV10": [-0.57, 0.25, 10.6, 11.1, 11.4], "optB88-vdW": [-0.44, 0.26, 10.6, 11.0, 11.4], "RPBE": [-0.38, 0.22, 10.9, 11.3, 11.6], "bonds_at_the_saddle": "Ru–C 2.80 Å", "log10_prefactor": 13.3}, {"step": "Ru(Me-amd)2* → Ru(CH3NC(CH3)NCH2)(Me-amd)* + H*", "rev-vdW-DF2": [-0.36, 0.68, 7.2, 8.2, 9.0], "r²SCAN+rVV10": [-0.44, 0.68, 7.2, 8.2, 9.0], "optB88-vdW": [-0.24, 0.75, 6.5, 7.6, 8.5], "RPBE": [-0.21, 0.77, 6.2, 7.4, 8.3], "bonds_at_the_saddle": "C–H 1.54 Å", "log10_prefactor": 14.2}, {"step": "Ru(CH3NC(CH3)NCH2)(Me-amd)* → Ru(Me-amd)* + CH3NC(CH3)NCH2*", "rev-vdW-DF2": [0.07, 1.18, 2.1, 4.3, 5.9], "r²SCAN+rVV10": [0.06, 1.28, 1.1, 3.5, 5.2], "optB88-vdW": [0.03, 1.09, 3.1, 5.1, 6.6], "RPBE": [-0.27, 0.91, 5.0, 6.8, 8.0], "bonds_at_the_saddle": "Ru–N 3.27 Å", "log10_prefactor": 14.7}, {"step": "Ru(Me-amd)* → Ru(CH3NC(CH2)NCH3)* + H*", "rev-vdW-DF2": [-0.35, 0.37, 10.3, 10.8, 11.1], "r²SCAN+rVV10": [-0.39, 0.39, 10.1, 10.6, 11.0], "optB88-vdW": [0.43, 9.7, 10.3, 10.7], "RPBE": [-0.34, 0.39, 10.2, 10.7, 11.0], "bonds_at_the_saddle": "C–H 1.45 Å", "log10_prefactor": 14.1}, {"step": "Ru(CH3NC(CH2)NCH3)* → Ru* + CH3NC(CH2)NCH3*", "rev-vdW-DF2": [-0.17, 0.76, 5.3, 6.7, 7.6], "r²SCAN+rVV10": [-0.16, 0.8, 4.8, 6.3, 7.3], "optB88-vdW": [-0.11, 0.8, 4.8, 6.3, 7.3], "RPBE": [-0.09, 0.89, 3.9, 5.5, 6.6], "bonds_at_the_saddle": "Ru–N 2.61 Å", "log10_prefactor": 13.3}, {"step": "CH3NC(CH2)NCH3* → CH3NC(CH2)NCH2* + H*", "rev-vdW-DF2": [-0.21, 0.6, 7.8, 8.7, 9.3], "r²SCAN+rVV10": [-0.27, 0.56, 8.2, 9.0, 9.6], "optB88-vdW": [-0.15, 0.7, 6.7, 7.8, 8.6], "RPBE": [-0.12, 0.73, 6.5, 7.6, 8.4], "bonds_at_the_saddle": "C–H 1.52 Å", "log10_prefactor": 14.0}, {"step": "CH3NC(CH2)NCH2* → CH3NC(CH2)NCH* + H*", "rev-vdW-DF2": [-0.29, 0.47, 9.6, 10.2, 10.7], "r²SCAN+rVV10": [-0.44, 0.42, 10.1, 10.6, 11.0], "optB88-vdW": [-0.18, 0.56, 8.6, 9.4, 10.0], "RPBE": [-0.23, 0.55, 8.6, 9.4, 10.0], "bonds_at_the_saddle": "C–H 1.66 Å", "log10_prefactor": 14.3}, {"step": "CH3NC(CH3)NCH2* → CH3NC(CH3)NCH* + H*", "rev-vdW-DF2": [-0.56, 0.24, 11.1, 11.4, 11.7], "r²SCAN+rVV10": [-0.62, 0.26, 11.0, 11.3, 11.6], "optB88-vdW": [-0.52, 0.27, 10.8, 11.2, 11.5], "RPBE": [-0.54, 0.25, 11.1, 11.4, 11.6], "bonds_at_the_saddle": "C–H 1.56 Å", "log10_prefactor": 13.6}, {"step": "CH3NC(CH2)NCH* → CH3NCCH2* + HCN*", "rev-vdW-DF2": [-0.98, 0.51, 8.6, 9.5, 10.1], "r²SCAN+rVV10": [-0.99, 0.63, 7.4, 8.5, 9.3], "optB88-vdW": [-0.99, 0.51, 8.7, 9.5, 10.2], "RPBE": [-0.98, 0.52, 8.6, 9.5, 10.1], "bonds_at_the_saddle": "N–C 1.83 Å", "log10_prefactor": 14.0}, {"step": "CH3NC(CH3)NCH* → CH3CNCH3* + HCN*", "rev-vdW-DF2": [-0.47, 0.59, 6.9, 7.9, 8.6], "r²SCAN+rVV10": [-0.55, 0.57, 7.1, 8.1, 8.7], "optB88-vdW": [-0.42, 0.65, 6.3, 7.3, 8.1], "RPBE": [-0.24, 0.83, 4.3, 5.7, 6.8], "bonds_at_the_saddle": "N–C 1.92 Å", "log10_prefactor": 13.1}, {"step": "CH3CNCH3* → CH3NCCH2* + H*", "rev-vdW-DF2": [-0.29, 0.42, 9.5, 10.1, 10.5], "r²SCAN+rVV10": [-0.4, 0.39, 9.9, 10.4, 10.8], "optB88-vdW": [-0.2, 0.51, 8.6, 9.3, 9.9], "RPBE": [-0.13, 0.53, 8.4, 9.2, 9.7], "bonds_at_the_saddle": "C–H 1.58 Å", "log10_prefactor": 13.8}, {"step": "CH3NCCH2* → CH3NCCH* + H*", "times": "2", "rev-vdW-DF2": [-0.29, 0.45, 9.8, 10.4, 10.8], "r²SCAN+rVV10": [-0.4, 0.45, 9.8, 10.4, 10.8], "optB88-vdW": [-0.14, 0.56, 8.6, 9.4, 10.0], "RPBE": [-0.2, 0.51, 9.2, 9.9, 10.4], "bonds_at_the_saddle": "C–H 1.57 Å", "log10_prefactor": 14.4}, {"step": "CH3NCCH* → CH2NCCH* + H*", "times": "2", "rev-vdW-DF2": [-0.01, 0.74, 6.0, 7.1, 8.0], "r²SCAN+rVV10": [-0.06, 0.73, 6.1, 7.2, 8.0], "optB88-vdW": [0.05, 0.8, 5.4, 6.6, 7.5], "RPBE": [0.15, 0.87, 4.6, 6.0, 7.0], "bonds_at_the_saddle": "C–H 1.53 Å", "log10_prefactor": 13.6}, {"step": "CH2NCCH* → CHCNCH* + H*", "times": "2", "rev-vdW-DF2": [0.11, 0.74, 7.0, 8.1, 8.9], "r²SCAN+rVV10": [0.0, 0.72, 7.2, 8.3, 9.1], "optB88-vdW": [0.18, 0.77, 6.6, 7.8, 8.6], "RPBE": [0.17, 0.72, 7.1, 8.2, 9.0], "bonds_at_the_saddle": "C–H 1.58 Å", "log10_prefactor": 14.6}, {"step": "CHCNCH* → CHNC* + CH*", "times": "2", "rev-vdW-DF2": [-0.91, 0.69, 6.1, 7.4, 8.2], "r²SCAN+rVV10": [-1.01, 0.7, 6.0, 7.3, 8.2], "optB88-vdW": [-0.78, 0.78, 5.2, 6.6, 7.6], "RPBE": [-0.79, 0.66, 6.4, 7.6, 8.5], "bonds_at_the_saddle": "C–C 1.84 Å", "log10_prefactor": 13.4}, {"step": "CHNC* → CN* + CH*", "times": "2", "rev-vdW-DF2": [-1.52, 0.33, 9.9, 10.5, 10.9], "r²SCAN+rVV10": [-1.68, 0.32, 10.0, 10.6, 11.0], "optB88-vdW": [-1.51, 0.32, 10.0, 10.6, 11.0], "RPBE": [-1.55, 0.3, 10.3, 10.8, 11.2], "bonds_at_the_saddle": "N–C 1.83 Å", "log10_prefactor": 13.4}, {"step": "CHC* → C2* + H*", "times": "2", "rev-vdW-DF2": [0.4, 1.44, -0.4, 2.0, 3.7], "r²SCAN+rVV10": [1.44, -0.4, 2.0, 3.7], "optB88-vdW": [0.47, 1.51, -1.2, 1.3, 3.1], "RPBE": [0.49, 1.49, -1.0, 1.5, 3.3], "bonds_at_the_saddle": "C–H 1.46 Å", "log10_prefactor": 14.6}, {"step": "CN* + H* → HCN*", "times": "2", "rev-vdW-DF2": [0.34, 0.84, 4.1, 5.6, 6.8], "r²SCAN+rVV10": [0.49, 0.92, 3.2, 5.0, 6.2], "optB88-vdW": [0.28, 0.84, 4.1, 5.7, 6.8], "RPBE": [0.34, 0.85, 4.0, 5.6, 6.7], "bonds_at_the_saddle": "C–H 1.44 Å", "log10_prefactor": 13.0}, {"step": "HCN* → HCN(g)", "times": "4", "rev-vdW-DF2": [2.44, 2.44, -8.7, -4.2, -1.1], "r²SCAN+rVV10": [2.66, 2.66, -11.1, -6.2, -2.8], "optB88-vdW": [2.3, 2.3, -7.2, -3.0, 0.0], "RPBE": [1.6, 1.6, 0.3, 3.2, 5.2], "log10_prefactor": 17.2}, {"step": "CO* → CO(g)", "times": "2", "rev-vdW-DF2": [2.19, 2.19, -6.9, -2.9, -0.2], "r²SCAN+rVV10": [2.37, 2.37, -8.8, -4.5, -1.5], "optB88-vdW": [2.07, 2.07, -5.6, -1.8, 0.7], "RPBE": [1.63, 1.63, -0.9, 2.0, 4.0], "log10_prefactor": 16.3}, {"step": "CH* + H* → CH2*", "times": "4", "rev-vdW-DF2": [0.92, 1.03, 2.1, 4.1, 5.4], "r²SCAN+rVV10": [1.02, 1.12, 1.2, 3.3, 4.8], "optB88-vdW": [0.86, 1.03, 2.2, 4.2, 5.5], "RPBE": [0.84, 1.01, 2.4, 4.3, 5.6], "bonds_at_the_saddle": "C–H 1.45 Å", "log10_prefactor": 13.2}, {"step": "CH2* + H* → CH3*", "times": "4", "rev-vdW-DF2": [0.28, 0.7, 5.5, 6.9, 7.8], "r²SCAN+rVV10": [0.34, 0.77, 4.8, 6.3, 7.4], "optB88-vdW": [0.21, 0.69, 5.7, 7.0, 8.0], "RPBE": [0.23, 0.7, 5.5, 6.9, 7.9], "bonds_at_the_saddle": "C–H 1.61 Å", "log10_prefactor": 13.1}, {"step": "CH3* + H* → CH4*", "times": "4", "rev-vdW-DF2": [0.69, 1.25, 0.4, 2.9, 4.6], "r²SCAN+rVV10": [0.84, 1.42, -1.5, 1.3, 3.3], "optB88-vdW": [0.49, 1.12, 1.7, 4.0, 5.5], "RPBE": [0.28, 1.0, 3.0, 5.0, 6.4], "bonds_at_the_saddle": "C–H 1.54 Å", "log10_prefactor": 13.8}, {"step": "CH4* → CH4(g)", "times": "4", "rev-vdW-DF2": [0.18, 0.18, 11.5, 11.6, 11.7], "r²SCAN+rVV10": [0.27, 0.27, 10.5, 10.9, 11.1], "optB88-vdW": [0.21, 0.21, 11.2, 11.4, 11.5], "RPBE": [-0.17, 0.0, 13.0, 13.1, 13.1], "log10_prefactor": 13.2}, {"step": "Ru* → Ru(s)", "reaction_energy_eV": {"rev-vdW-DF2": -0.82, "r²SCAN+rVV10": -0.86, "optB88-vdW": -0.75, "RPBE": -0.7}}]}, {"dose": "CH3OH", "sum": "1/2 CH3OH(g) + 2 C2* → 1/2 CO(g) + 2 CHC*", "steps": [{"step": "CH3OH(g) → CH3OH*", "times": "1/2", "rev-vdW-DF2": [-0.82, 0.0, 5.2, 5.1, 5.1], "r²SCAN+rVV10": [-0.97, 0.0, 5.2, 5.1, 5.1], "optB88-vdW": [-0.85, 0.0, 5.2, 5.1, 5.1], "RPBE": [-0.23, 0.0, 3.9, 3.7, 3.6]}, {"step": "CH3OH* → CH3O* + H*", "times": "1/2", "rev-vdW-DF2": [-0.95, 0.48, 9.3, 9.8, 10.3], "r²SCAN+rVV10": [-1.07, 0.53, 8.8, 9.4, 9.9], "optB88-vdW": [-0.89, 0.53, 8.7, 9.4, 9.9], "RPBE": [-0.69, 0.7, 7.0, 8.0, 8.7], "bonds_at_the_saddle": "O–H 1.27 Å", "log10_prefactor": 14.1}, {"step": "CH3O* → HCHO* + H*", "times": "1/2", "rev-vdW-DF2": [-0.35, 0.73, 6.2, 7.3, 8.1], "r²SCAN+rVV10": [-0.46, 0.73, 6.2, 7.3, 8.1], "optB88-vdW": [-0.21, 0.81, 5.4, 6.6, 7.5], "RPBE": [-0.1, 0.84, 5.1, 6.4, 7.3], "bonds_at_the_saddle": "C–H 1.43 Å", "log10_prefactor": 13.7}, {"step": "HCHO* → HCO* + H*", "times": "1/2", "rev-vdW-DF2": [-0.51, 0.12, 12.6, 12.7, 12.8], "r²SCAN+rVV10": [-0.56, 0.11, 12.7, 12.8, 12.9], "optB88-vdW": [-0.47, 0.15, 12.3, 12.4, 12.6], "RPBE": [-0.48, 0.13, 12.5, 12.6, 12.7], "bonds_at_the_saddle": "C–H 1.53 Å", "log10_prefactor": 13.8}, {"step": "HCO* → CO* + H*", "times": "1/2", "rev-vdW-DF2": [-0.67, 0.53, 9.0, 9.8, 10.4], "r²SCAN+rVV10": [-0.71, 0.48, 9.5, 10.3, 10.8], "optB88-vdW": [-0.6, 0.59, 8.3, 9.2, 9.9], "RPBE": [-0.81, 0.52, 9.1, 9.9, 10.5], "bonds_at_the_saddle": "C–H 1.49 Å", "log10_prefactor": 14.5}, {"step": "C2* + H* → CHC*", "times": "2", "rev-vdW-DF2": [-0.4, 1.03, 2.8, 4.6, 6.0], "r²SCAN+rVV10": [1.13, 1.7, 3.8, 5.3], "optB88-vdW": [-0.47, 1.04, 2.6, 4.5, 5.9], "RPBE": [-0.49, 1.01, 3.0, 4.9, 6.2], "bonds_at_the_saddle": "C–H 1.46 Å", "log10_prefactor": 13.7}, {"step": "CO* → CO(g)", "times": "1/2", "values": "as above"}]}]}, "competing_reactions": {"fastest_steps_of_each_reactant_and_ligand": {"Ru(Me-amd)2(CO)2*": [{"step": "Ru(Me-amd)2(CO)2* → Ru(Me-amd)2(CO)* + CO*", "values": "as above"}, {"step": "Ru(Me-amd)2(CO)2* → Ru(CH3NC(CH2)NCH3)(Me-amd)(CO)2* + H*", "rev-vdW-DF2": [-0.53, 11.3, 11.6, 11.9], "r²SCAN+rVV10": [-0.73, 0.27, 11.7, 12.0, 12.2], "optB88-vdW": [-0.32, 0.41, 10.2, 10.7, 11.1], "RPBE": [-0.1, 0.39, 10.4, 10.9, 11.3], "bonds_at_the_saddle": "C–H 1.40 Å", "log10_prefactor": 14.4}, {"step": "Ru(Me-amd)2(CO)2* → Ru(Me-amd)(CO)2* + Me-amd*", "rev-vdW-DF2": [-1.23, 0.22, 11.0, 11.4, 11.7], "r²SCAN+rVV10": [-1.27, 0.21, 11.2, 11.5, 11.8], "optB88-vdW": [-1.12, 0.23, 11.0, 11.4, 11.7], "RPBE": [-1.43, 0.18, 11.5, 11.8, 12.0], "bonds_at_the_saddle": "Ru–N 2.71 Å", "log10_prefactor": 13.4}, {"step": "Ru(Me-amd)2(CO)2* → Ru(Me-amd)2(CO)2(g)", "rev-vdW-DF2": [5.37, 5.37, -32.7, -22.6, -15.6], "r²SCAN+rVV10": [6.16, 6.16, -41.1, -29.6, -21.5], "optB88-vdW": [5.21, 5.21, -31.0, -21.2, -14.4], "RPBE": [1.3, 1.3, 10.7, 13.1, 13.1], "log10_prefactor": 24.6}], "CH3OH*": [{"step": "CH3OH* → CH3O* + H*", "values": "as above"}, {"step": "Me-amd* + CH3OH* → HMe-amd* + CH3O*", "rev-vdW-DF2": [-0.47, 0.37, 9.2, 9.6, 10.0], "r²SCAN+rVV10": [-0.51, 0.39, 9.0, 9.5, 9.8], "optB88-vdW": [-0.46, 0.36, 9.3, 9.8, 10.1], "RPBE": [-0.32, 0.57, 7.0, 7.9, 8.4], "bonds_at_the_saddle": "O–H 1.16 Å, N–H 1.35 Å", "log10_prefactor": 12.9}, {"step": "CH3OH* → CH3OH(g)", "rev-vdW-DF2": [0.82, 0.82, 7.9, 9.2, 10.2], "r²SCAN+rVV10": [0.97, 0.97, 6.3, 7.9, 9.0], "optB88-vdW": [0.85, 0.85, 7.6, 9.0, 9.9], "RPBE": [0.23, 0.23, 13.0, 13.1, 13.1], "log10_prefactor": 16.5}], "Me-amd*": [{"step": "Me-amd* + CH3OH* → HMe-amd* + CH3O*", "values": "as above"}, {"step": "Me-amd* → CH3NC(CH2)NCH3* + H*", "rev-vdW-DF2": [-0.18, 0.63, 7.6, 8.5, 9.1], "r²SCAN+rVV10": [-0.24, 0.64, 7.5, 8.4, 9.1], "optB88-vdW": [-0.06, 0.76, 6.3, 7.4, 8.2], "RPBE": [0.03, 0.82, 5.6, 6.9, 7.8], "bonds_at_the_saddle": "C–H 1.42 Å", "log10_prefactor": 14.1}, {"step": "Me-amd* → CH3NC(CH3)NCH2* + H*", "rev-vdW-DF2": [-0.33, 0.66, 7.1, 8.1, 8.8], "r²SCAN+rVV10": [-0.37, 0.66, 7.1, 8.1, 8.8], "optB88-vdW": [-0.25, 0.76, 6.0, 7.2, 8.1], "RPBE": [-0.38, 0.79, 5.7, 6.9, 7.8], "bonds_at_the_saddle": "C–H 1.46 Å", "log10_prefactor": 13.9}], "CO*": [{"step": "CO* → C* + O*", "rev-vdW-DF2": [-0.78, 1.51, -3.3, -0.5, 1.4], "r²SCAN+rVV10": [-0.95, 1.5, -3.2, -0.5, 1.4], "optB88-vdW": [-0.69, 1.59, -4.1, -1.3, 0.8], "RPBE": [-0.52, 1.73, -5.6, -2.5, -0.3], "bonds_at_the_saddle": "C–O 1.76 Å", "log10_prefactor": 12.7}, {"step": "CO* → CO(g)", "values": "as above"}]}, "the_precursor_alone": {"about": "One dose and purge of the precursor on the clean face at 400 °C, in rev-vdW-DF2's simulation.", "gases_given_off_less_taken_up_per_nm2": {"H2(g)": 23, "HCN(g)": 13, "CO(g)": 6.7, "Ru(Me-amd)2(CO)2(g)": -3.3}, "left_on_each_nm2": {"C2*": 6.0, "C*": 1.3, "CHC*": 0.058}, "one_of_its_routes": "Ru(Me-amd)2(CO)2(g) → Ru(s) + 4 HCN(g) + 2 CO(g) + 7 H2(g) + 2 C2*", "steps": [{"step": "Ru(Me-amd)2(CO)2(g) → Ru(Me-amd)2(CO)2*", "values": "as above"}, {"step": "Ru(Me-amd)2(CO)2* → Ru(Me-amd)2(CO)* + CO*", "values": "as above"}, {"step": "Ru(Me-amd)2(CO)* → Ru(Me-amd)2* + CO*", "values": "as above"}, {"step": "Ru(Me-amd)2* → Ru(CH3NC(CH3)NCH2)(Me-amd)* + H*", "values": "as above"}, {"step": "Ru(CH3NC(CH3)NCH2)(Me-amd)* → Ru(Me-amd)* + CH3NC(CH3)NCH2*", "values": "as above"}, {"step": "Ru(Me-amd)* → Ru(CH3NC(CH2)NCH3)* + H*", "values": "as above"}, {"step": "Ru(CH3NC(CH2)NCH3)* → Ru* + CH3NC(CH2)NCH3*", "values": "as above"}, {"step": "CH3NC(CH2)NCH3* → CH3NC(CH2)NCH2* + H*", "values": "as above"}, {"step": "CH3NC(CH2)NCH2* → CH3NC(CH2)NCH* + H*", "values": "as above"}, {"step": "CH3NC(CH3)NCH2* → CH3NC(CH3)NCH* + H*", "values": "as above"}, {"step": "CH3NC(CH2)NCH* → CH3NCCH2* + HCN*", "values": "as above"}, {"step": "CH3NC(CH3)NCH* → CH3CNCH3* + HCN*", "values": "as above"}, {"step": "CH3CNCH3* → CH3NCCH2* + H*", "values": "as above"}, {"step": "CH3NCCH2* → CH3NCCH* + H*", "times": "2", "values": "as above"}, {"step": "CH3NCCH* → CH2NCCH* + H*", "times": "2", "values": "as above"}, {"step": "CH2NCCH* → CHCNCH* + H*", "times": "2", "values": "as above"}, {"step": "CHCNCH* → CHNC* + CH*", "times": "2", "values": "as above"}, {"step": "CHNC* → CN* + CH*", "times": "2", "values": "as above"}, {"step": "CO* → CO(g)", "times": "2", "values": "as above"}, {"step": "CH* → C* + H*", "times": "2", "rev-vdW-DF2": [-0.12, 0.9, 5.1, 6.6, 7.6], "r²SCAN+rVV10": [-0.23, 0.88, 5.3, 6.8, 7.8], "optB88-vdW": [-0.03, 1.01, 4.0, 5.7, 6.8], "RPBE": [-0.03, 0.97, 4.4, 6.0, 7.1], "bonds_at_the_saddle": "C–H 1.47 Å", "log10_prefactor": 14.5}, {"step": "CH* + C* → CHC*", "times": "2", "rev-vdW-DF2": [1.05, 1.58, -3.8, -0.8, 1.3], "r²SCAN+rVV10": [1.2, 1.72, -5.2, -2.0, 0.2], "optB88-vdW": [0.97, 1.55, -3.5, -0.6, 1.4], "RPBE": [0.96, 1.52, -3.1, -0.3, 1.7], "bonds_at_the_saddle": "C–C 1.92 Å", "log10_prefactor": 13.1}, {"step": "CHC* → C2* + H*", "times": "2", "values": "as above"}, {"step": "CN* + H* → HCN*", "times": "2", "values": "as above"}, {"step": "HCN* → HCN(g)", "times": "4", "values": "as above"}, {"step": "2 H* → H2*, with no saddle by assumption", "times": "7", "note": "Many starts of H2* fell apart as they relaxed on the learned potential PET-MAD, so the simulation lets it split and rejoin with no saddle, beside any path that has one. DFT didn't test that.", "reaction_energy_eV": {"rev-vdW-DF2": 0.81, "r²SCAN+rVV10": 0.92, "optB88-vdW": 0.74, "RPBE": 0.74}}, {"step": "H2* → H2(g)", "times": "7", "rev-vdW-DF2": [0.53, 0.53, 9.0, 9.9, 10.5], "r²SCAN+rVV10": [0.68, 0.68, 7.4, 8.6, 9.4], "optB88-vdW": [0.47, 0.47, 9.6, 10.4, 10.9], "RPBE": [0.32, 0.32, 11.3, 11.8, 12.1], "log10_prefactor": 14.6}, {"step": "Ru* → Ru(s)", "values": "as above"}]}, "by_thermodynamics": {"about": "Each reactant's most favourable overall reaction by itself or with the film, whatever its rate, among the calculated solids and this network's gases, by rev-vdW-DF2's free energy at 300 °C.", "Ru(Me-amd)2(CO)2": {"reaction": "Ru(Me-amd)2(CO)2(g) → Ru(s) + 9/2 C(s) + CO2(g) + 2 N2(g) + 9/2 CH4(g)", "electronic energy, and free energy at 200, 300 and 400 °C with each gas at 1 bar, in eV": {"rev-vdW-DF2": [-3.36, -7.7, -8.5, -9.28], "r²SCAN+rVV10": [-3.4, -7.74, -8.54, -9.33], "optB88-vdW": [-3.38, -7.72, -8.52, -9.3], "RPBE": [-4.24, -8.58, -9.38, -10.17]}, "agreement": "The functionals agree on the sign at 300 °C, where they differ by up to 0.88 eV, or 10% of its mean size."}, "CH3OH": {"reaction": "CH3OH(g) → 1/4 CO2(g) + 3/4 CH4(g) + 1/2 H2O(g)", "electronic energy, and free energy at 200, 300 and 400 °C with each gas at 1 bar, in eV": {"rev-vdW-DF2": [-0.68, -0.99, -1.04, -1.09], "r²SCAN+rVV10": [-0.7, -1.01, -1.06, -1.11], "optB88-vdW": [-0.68, -0.99, -1.04, -1.1], "RPBE": [-0.78, -1.09, -1.15, -1.2]}, "agreement": "The functionals agree on the sign at 300 °C, where they differ by up to 0.11 eV, or 10% of its mean size."}}, "decomposition_in_the_gas": {"method": "Single points in Gaussian bases in our DFT code, on PBE0-D3(BJ) structures, for the single steps that a search with the learned potential OrbMol-v2 found likeliest. Saddles have transition-state theory's rates, and bonds that break without one a ceiling, from rejoining at every collision. The rates are for 10 Pa of the vapour in 100 Pa of N2, and are forward ones alone, so less is lost where the products rejoin. Surfaces, chains and routes of several steps aren't counted, and can be far faster. Against 5 measured rates of silanes' and aluminium alkyls' eliminations at high pressure, the rates were off by a mean factor of 18.1 in ωB97M-V, 19.8 in PBE0-D3(BJ) and 86.0 in r²SCAN-D4. As free-energy barriers, in ωB97M-V, 8 differences between them of over 0.2 eV (0.68 on average) were 29% off, and 100% had the right sign. So ωB97M-V missed our pass mark (tenfold, with differences under 50% off and 85% right in sign). No transition metal's rate was checked, nor the slowing at low pressure. These rates aren't in the simulation.", "Ru(Me-amd)2(CO)2": {"fastest_at_400_°C": "Ru(Me-amd)2(CO)2 → Ru(Me-amd)2(CO) + CO", "log10 of a ceiling on the calculated channels' forward rate per second at 200, 300 and 400 °C": {"ωB97M-V": [0.5, 3.6, 5.7], "PBE0-D3(BJ)": [-1.7, 1.6, 4.0], "r²SCAN-D4": [-1.7, 2.1, 3.8], "ωB97M(2)": [-1.5, 2.0, 4.4], "CCSD(T)": [-0.5, 2.7, 5.0]}}, "CH3OH": {"fastest_at_400_°C": "CH3OH → CH3 + OH", "log10 of a ceiling on the calculated channels' forward rate per second at 200, 300 and 400 °C": {"ωB97M-V": [-27.2, -20.1, -15.0], "PBE0-D3(BJ)": [-26.3, -19.3, -14.4], "r²SCAN-D4": [-24.5, -17.9, -13.2], "ωB97M(2)": [-27.5, -20.3, -15.2], "CCSD(T)": [-26.8, -19.7, -14.8]}}}}, "simulated_growth": {"about": "Simulated every 25 °C. Growth is the metal's atoms a nm² in the last cycle, and counts from 0.15. It's unlimited, as in chemical vapour deposition, if it's over 30 or if a dose of the precursor by itself still deposits over a quarter as much after 200 to 1,900 s of it, on the shared steps, which lack any traps or routes that this cycle's add. That deposit may then still be changing, by tenfold or more. What one reactant deposits otherwise is named at about that share, and etching is a net loss of the metal. Such rates assume an endless supply of gas. Self-limited growth needn't be saturated, since the cycle may clear the residues that stop a reactant by itself. A window is where growth is self-limited, the metal's share of the deposit is within 9 at.% of the film's, the precursor doesn't go on depositing with its residues, and no foreign solid is named. One is named only if it's favoured at the end of every dose (in unlimited growth, of the precursor's), among the elements and the incomplete set of compounds, nearly all binary, that were calculated. The face also has to hold over one atom a nm² of each of its foreign elements, even if only in whole ligands, so a solid may be favoured within a window too. Of several, the one that gains most for each of its atoms is named, though another may be more stable. All four functionals put every checked deposition from a halide, a carbonyl or RuO4 too far uphill, by about half of its enthalpy's mean size, so a lack of growth, or etching, may be false even where they agree.", "doubt": "As the precursor lands, a ligand already lets go of much of its hold on the metal, so its binding includes that, and its first barriers aren't those of the whole molecule. Whether a search finds such a form is partly chance, and can make similar precursors' binding differ by over 2 eV. The precursor's carbon has no sink in the model's main runs, so any that stays shuts the face, and limits the growth by assumption. A lack of deposition by the precursor alone, or a window's upper end, is therefore no sign that it's stable. In the other limit, if its carbon can also become graphite with no barrier, which may be too easy, the precursor alone first goes on depositing at 125 °C in rev-vdW-DF2. Only bare C atoms and chains become graphite, so any other fragments can jam the face, and delay that by over 100 K.", "rev-vdW-DF2": {"outcomes": {"50 to 650 °C": "no growth of Ru, with solid C favoured"}, "°C": [100, 150, 200, 250, 300, 350, 400], "Ru in a cycle": [0.0062, 0, 0, 0, 0, 0, 0], "Ru from the precursor alone, with no sink for its carbon": [0.015, 0, 0, 0, 0, 0, 0], "Ru from the precursor alone, if its residues can form solids, and its carbon graphite, with no barrier": [0.049, 1.7, 23, 120, 560, 2300, 7700], "C left in broken ligands by its first dose": [8.9, 9.7, 14, 15, 15, 14, 13], "at_400_°C_where_the_cycles_give_no_growth": {"left_on_each_nm2": {"C2*": 6.6, "C*": 0.81, "CHC*": 0.068}, "most_limiting_step": "The face is still slowly filling with C, of which the doses remove less than they bring."}}, "r²SCAN+rVV10": {"outcomes": {"50 to 650 °C": "no growth of Ru, with solid C favoured"}, "°C": [100, 150, 200, 250, 300, 350, 400], "Ru in a cycle": [0, 0.0062, 0, 0, 0, 0, 0], "Ru from the precursor alone, with no sink for its carbon": [0, 0.011, 0, 0, 0, 0, 0], "Ru from the precursor alone, if its residues can form solids, and its carbon graphite, with no barrier": [0, 0.053, 2.1, 27, 94, 240, 2000], "C left in broken ligands by its first dose": [8.9, 8.8, 11, 14, 15, 15, 14], "at_400_°C_where_the_cycles_give_no_growth": {"left_on_each_nm2": {"C2*": 6.9, "C*": 0.48, "CHC*": 0.18}, "most_limiting_step": "The face is still slowly filling with C, of which the doses remove less than they bring."}}, "optB88-vdW": {"outcomes": {"50 to 650 °C": "no growth of Ru, with solid C favoured"}, "°C": [100, 150, 200, 250, 300, 350, 400], "Ru in a cycle": [0, 0, 0, 0, 0, 0, 0], "Ru from the precursor alone, with no sink for its carbon": [0.012, 0, 0, 0, 0, 0, 0], "Ru from the precursor alone, if its residues can form solids, and its carbon graphite, with no barrier": [0.063, 2.7, 32, 400, 3200, 17000, 55000], "C left in broken ligands by its first dose": [9.2, 11, 15, 15, 15, 14, 14], "at_400_°C_where_the_cycles_give_no_growth": {"left_on_each_nm2": {"C2*": 6.9, "C*": 0.58, "CHC*": 0.066}, "most_limiting_step": "C2H2* → C2H2(g), in the dose and purge of CH3OH. Its barrier on the bare face is 3.18 eV. Made ten times faster both ways, it raises the growth a few cycles later from 0.00029 to 0.00064, the most of 44 tried that pile up no residue. Over the last 20 of 200 more cycles the mean growth is 0.0019 with that haste, and 0.00023 without."}}, "RPBE": {"outcomes": {"50 to 250 °C": "no growth of Ru, with solid C favoured", "275 to 650 °C": "no growth of Ru"}, "°C": [100, 150, 200, 250, 300, 350, 400], "Ru in a cycle": [0, 0, 0, 0, 0, 0, 0], "Ru from the precursor alone, with no sink for its carbon": [0, 0.0063, 0, 0, 0, 0, 0], "Ru from the precursor alone, if its residues can form solids, and its carbon graphite, with no barrier": [0, 0.0067, 0, 0, 0, 0, 0], "C left in broken ligands by its first dose": [4.0, 4.0, 4.7, 4.1, 3.3, 2.6, 1.8], "at_400_°C_where_the_cycles_give_no_growth": {"left_on_each_nm2": {"C*": 2.8, "N*": 0.23, "O*": 0.086}, "most_limiting_step": "The face is still slowly filling with C, of which the doses remove less than they bring."}}, "rev-vdW-DF2, if every adsorbate crowds every other": {"50 to 650 °C": "no growth of Ru, with solid C favoured"}}, "one_simulated_cycle": {"about": "Cycle 100 of rev-vdW-DF2's simulation at 400 °C, on each nm². Only the largest amounts are given.", "doses": [{"dose": "Ru(Me-amd)2(CO)2", "gases_given_off_less_taken_up": {"H2(g)": 0.021}, "left_after_its_purge": {"C2*": 6.7, "C*": 0.81}}, {"dose": "CH3OH", "gases_given_off_less_taken_up": {"H2(g)": 1.8, "CH3OH(g)": -0.95, "CO(g)": 0.86, "HCHO(g)": 0.09}, "left_after_its_purge": {"C2*": 6.6, "C*": 0.81, "CHC*": 0.068}}]}, "simulated_window_up_to_400_°C": {"rev-vdW-DF2": "none", "r²SCAN+rVV10": "none", "optB88-vdW": "none", "RPBE": "none", "agreement": "No functional has one.", "rev-vdW-DF2, if every adsorbate crowds every other": "none"}}